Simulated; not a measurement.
{"series": "added HX (2.3 per nm², or 3/8 for each (1×1) cell of the unreconstructed face), on Ge(100)-(2×1), with one H on each dimer atom", "what_changes": "the halogen X", "about": "These values are gathered from the members' own records, and the series may have further members that aren't given here. A pair of members is compared in the methods that have both. The methods disagree on it if two put it in opposite orders, each by more than any stated margin, and it's otherwise too close to tell if one is within that margin. Signs are counted likewise. A percentage is null where the mean size is within the margin. Agreement between methods doesn't show that they're right.", "quantities": [{"quantity": "the mean energy of HX(g) → HX(surface, split or whole), in eV", "methods_and_checks": ["r²SCAN+rVV10, on the lowest structures that a search on learned potentials and DFT's relaxations found. A mean or a change counts from the starting surface. RPBE, rev-vdW-DF2 and HSE06 are single points on the r²SCAN+rVV10 structures and lattice, and of those only rev-vdW-DF2 has dispersion. The cell keeps the untreated lattice, so a modified layer can be strained. Energies have no zero-point, thermal or spin–orbit terms, and none is a barrier. Against measurements, r²SCAN+rVV10 overbound atoms on metals by a mean 12% of their bonds (28% for halogens), where RPBE erred by 5%, and its shifts of levels were off by 38%. Both missed our marks. No binding energy was checked on a semiconductor."], "members": [{"member": "F", "note": "Back bonds broken in the cell: 2. Added atoms that lie beneath a neighbour: 0. Still whole: 1 of the 3 HF.", "r²SCAN+rVV10": -0.52, "RPBE": -0.1, "rev-vdW-DF2": -0.41, "HSE06": -0.26}, {"member": "Cl", "note": "Back bonds broken in the cell: 5. Added atoms that lie beneath a neighbour: 0. Atoms other than H, N, O, S and halogens that lie over 1.2 Å from the starting places that they best match: 3 Ge (up to 5.5 Å; 1 lifted by over 1.5 Å, and at most 1.6). Still whole: 0 of the 3 HCl. New bonds among the surface's own atoms: 2 Ge–Ge.", "r²SCAN+rVV10": -0.62, "RPBE": -0.14, "rev-vdW-DF2": -0.53, "HSE06": -0.36}], "agreement": {"margin": 0.03, "all methods": {"on_each_member's_sign": {"agree": 2, "disagree": 0}, "on_each_pair's_order": {"agree": 1, "disagree": 0}}, "RPBE against r²SCAN+rVV10": {"on_each_member's_sign": {"agree": 2, "disagree": 0}, "on_each_pair's_order": {"agree": 1, "disagree": 0}, "mean_difference": 0.45, "mean_absolute_difference_as_percent_of_the_mean_size": 78.9, "mean_absolute_difference_in_changes_between_members_as_percent_of_their_mean_size": 60.0}, "rev-vdW-DF2 against r²SCAN+rVV10": {"on_each_member's_sign": {"agree": 2, "disagree": 0}, "on_each_pair's_order": {"agree": 1, "disagree": 0}, "mean_difference": 0.1, "mean_absolute_difference_as_percent_of_the_mean_size": 17.5, "mean_absolute_difference_in_changes_between_members_as_percent_of_their_mean_size": 20.0}, "HSE06 against r²SCAN+rVV10": {"on_each_member's_sign": {"agree": 2, "disagree": 0}, "on_each_pair's_order": {"agree": 1, "disagree": 0}, "mean_difference": 0.26, "mean_absolute_difference_as_percent_of_the_mean_size": 45.6, "mean_absolute_difference_in_changes_between_members_as_percent_of_their_mean_size": 0.0}}}, {"quantity": "the rise of the vacuum level over the slab's inside, in eV", "methods_and_checks": ["r²SCAN+rVV10, on the lowest structures that a search on learned potentials and DFT's relaxations found. A mean or a change counts from the starting surface. RPBE, rev-vdW-DF2 and HSE06 are single points on the r²SCAN+rVV10 structures and lattice, and of those only rev-vdW-DF2 has dispersion. The cell keeps the untreated lattice, so a modified layer can be strained. Energies have no zero-point, thermal or spin–orbit terms, and none is a barrier. Against measurements, r²SCAN+rVV10 overbound atoms on metals by a mean 12% of their bonds (28% for halogens), where RPBE erred by 5%, and its shifts of levels were off by 38%. Both missed our marks. No binding energy was checked on a semiconductor. A rebuilt layer's shift of levels depends on the structure that its search ended in, which all the methods share. In 76 such layers a second search moved it by a mean 22% (0.24 eV) in r²SCAN+rVV10, and by up to 2 eV, with a change of sign. It moved 78 plain overlayers' shifts by a mean 4%, and seven of those by 0.05 to 0.5 eV."], "members": [{"member": "F", "r²SCAN+rVV10": 0.47, "RPBE": 0.44, "rev-vdW-DF2": 0.45, "HSE06": 0.49}, {"member": "Cl", "r²SCAN+rVV10": 0.63, "RPBE": 0.59, "rev-vdW-DF2": 0.59, "HSE06": 0.67}], "agreement": {"margin": 0.03, "all methods": {"on_each_member's_sign": {"agree": 2, "disagree": 0}, "on_each_pair's_order": {"agree": 1, "disagree": 0}}, "RPBE against r²SCAN+rVV10": {"on_each_member's_sign": {"agree": 2, "disagree": 0}, "on_each_pair's_order": {"agree": 1, "disagree": 0}, "mean_difference": -0.035, "mean_absolute_difference_as_percent_of_the_mean_size": 6.4, "mean_absolute_difference_in_changes_between_members_as_percent_of_their_mean_size": 6.3}, "rev-vdW-DF2 against r²SCAN+rVV10": {"on_each_member's_sign": {"agree": 2, "disagree": 0}, "on_each_pair's_order": {"agree": 1, "disagree": 0}, "mean_difference": -0.03, "mean_absolute_difference_as_percent_of_the_mean_size": 5.5, "mean_absolute_difference_in_changes_between_members_as_percent_of_their_mean_size": 12.5}, "HSE06 against r²SCAN+rVV10": {"on_each_member's_sign": {"agree": 2, "disagree": 0}, "on_each_pair's_order": {"agree": 1, "disagree": 0}, "mean_difference": 0.03, "mean_absolute_difference_as_percent_of_the_mean_size": 5.5, "mean_absolute_difference_in_changes_between_members_as_percent_of_their_mean_size": 12.5}}}, {"quantity": "the energy to take off GeX₂(g), in eV", "methods_and_checks": ["r²SCAN+rVV10. Each value is one local removal from the lowest structure that a search found, with ligands from within 5 Å. What stays behind was only relaxed, so a value is an upper bound, and can jump by several eV between members with the atom that was within reach and how well its hole heals. All the methods share those structures, so their agreement doesn't make such a jump a trend in etching. None has been checked against a measurement. RPBE, rev-vdW-DF2 and HSE06 are single points on the r²SCAN+rVV10 structures and lattice, and of those only rev-vdW-DF2 has dispersion. The cell keeps the untreated lattice, so a modified layer can be strained. Energies have no zero-point, thermal or spin–orbit terms, and none is a barrier."], "members": [{"member": "F", "note": "Bonds cut: 2 Ge–Ge, 2 Ge–H, 1 F–H and 1 Ge–F. It had none of its 2 ligands, and took 2 from other atoms.", "r²SCAN+rVV10": 1.46, "RPBE": 0.48, "rev-vdW-DF2": 1.1, "HSE06": 1.06}, {"member": "Cl", "note": "Bonds cut: 2 Ge–Ge, 2 Ge–H and 2 Ge–Cl. It had none of its 2 ligands, and took 2 from other atoms.", "r²SCAN+rVV10": 2.75, "RPBE": 1.31, "rev-vdW-DF2": 2.09, "HSE06": 2.23}], "agreement": {"margin": 0.03, "all methods": {"on_each_member's_sign": {"agree": 2, "disagree": 0}, "on_each_pair's_order": {"agree": 1, "disagree": 0}}, "RPBE against r²SCAN+rVV10": {"on_each_member's_sign": {"agree": 2, "disagree": 0}, "on_each_pair's_order": {"agree": 1, "disagree": 0}, "mean_difference": -1.21, "mean_absolute_difference_as_percent_of_the_mean_size": 57.5, "mean_absolute_difference_in_changes_between_members_as_percent_of_their_mean_size": 35.7}, "rev-vdW-DF2 against r²SCAN+rVV10": {"on_each_member's_sign": {"agree": 2, "disagree": 0}, "on_each_pair's_order": {"agree": 1, "disagree": 0}, "mean_difference": -0.51, "mean_absolute_difference_as_percent_of_the_mean_size": 24.2, "mean_absolute_difference_in_changes_between_members_as_percent_of_their_mean_size": 23.3}, "HSE06 against r²SCAN+rVV10": {"on_each_member's_sign": {"agree": 2, "disagree": 0}, "on_each_pair's_order": {"agree": 1, "disagree": 0}, "mean_difference": -0.46, "mean_absolute_difference_as_percent_of_the_mean_size": 21.9, "mean_absolute_difference_in_changes_between_members_as_percent_of_their_mean_size": 9.3}}}]}